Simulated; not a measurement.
{"formula": "Sr2ZrO4", "space_group": "I4/mmm", "property": "relaxed structure and formation energy", "method": {"name": "r²SCAN", "program": "dft", "known_error": "On oxides and halides in our tests, it missed measured formation enthalpies by 0.07 eV per atom and volumes by 1% on average. Its competing phases and elements may have used any of our builds. Put on one zero, their energies agreed within 0.13 meV per atom in nine of ten, but about one magnetic run in fifty ended in another state."}, "notes": ["A learned potential took the relaxation's first steps, and DFT finished it. No distortion of lower symmetry was looked for, except any that an order of spins or orbitals brings, so the crystal may be unstable against one.", "The hull is built from a list of measured and predicted phases of these elements, in the same method. Most of those were relaxed by a learned potential and then loosely by DFT, which in a few left the potential's cell as it was.", "In our tests the cohesive energies of 22 transition metals missed by 0.4 eV per atom on average, and a compound carries its elements' errors in proportion.", "A label such as O1 counts that element's sites, in the structure's order.", "The formation energy is relative to fcc Sr (ferromagnetic in r²SCAN, unlike the real metal; the moments lower that metal by about 8 meV per Sr atom), ω-Zr (lower in r²SCAN than its usual form) and O₂ molecules.", "The relaxed crystal is itself among the listed phases, one from the Materials Project.", "The gap in r²SCAN is typically 20 to 30% too narrow, by our tests."], "structure": {"cell": {"a": 4.12, "c": 12.752}, "sites": [["Sr", "4e", 0, 0, 0.3528], ["Zr", "2a", 0, 0, 0], ["O", "4c", 0, 0.5, 0], ["O", "4e", 0, 0, 0.1653]], "relaxed_in": "r²SCAN", "before_relaxation": {"source": "a calculated one from the Materials Project", "space_group": "I4/mmm", "cell": {"a": 4.175, "c": 12.846}, "sites": [["Sr", "4e", 0, 0, 0.3525], ["Zr", "2a", 0, 0, 0], ["O", "4c", 0, 0.5, 0], ["O", "4e", 0, 0, 0.1661]]}}, "values": {"formation_energy_eV_per_atom": -3.382, "energy_above_hull_meV_per_atom": 34, "cohesive_energy_eV_per_atom": 6.33, "band_gap_eV": 3.77, "gap_is_direct": false, "least_direct_gap_eV": 3.9, "density_g_per_cm3": 5.07, "volume_Å3_per_atom": 15.46, "magnetic_order": "none", "dimensions_of_bonding": 3, "is_polar": false, "nearest_neighbours_Å": {"Zr–O": 2.06, "Sr–O": 2.39}, "neighbours": {"Sr": "9 O (1 at 2.39, 4 at 2.79 and 4 at 2.92 Å)", "Zr": "6 O (4 at 2.06 and 2 at 2.11 Å) [ZrO₆ octahedron]", "O1": "2 Zr at 2.06 Å (180° apart) and 4 Sr at 2.79 Å", "O2": "1 Zr at 2.11 Å and 5 Sr (1 at 2.39 and 4 at 2.92 Å)"}, "shortest_distances_of_other_pairs_Å": {"Sr–Zr": 3.47, "Sr–Sr": 3.75}, "lowest_mixture_of_other_formulas": [{"formula": "SrZrO3", "space_group": "Pnma", "share_of_atoms": 0.714, "formation_energy_eV_per_atom": -3.592, "structure_is_from": "the Materials Project"}, {"formula": "SrO", "space_group": "Fm-3m", "share_of_atoms": 0.286, "formation_energy_eV_per_atom": -2.976, "structure_is_from": "the Materials Project"}], "energy_above_that_mixture_meV_per_atom": 34}, "notes_on_the_results": {"notes": ["Through its 9 O, Sr shares faces with 5 Sr and 4 Zr, edges with 4 Sr, and corners with 8 Sr and 1 Zr. Through its 6 O, Zr shares faces with 8 Sr, and corners with 2 Sr and 4 Zr (Zr–O–Zr 180°).", "Another structure of this formula, one built by analogy in space group P4_2/ncm, lies 20 meV per atom below the crystal. That structure has a formation energy of −3.402 eV per atom and 15.4 Å³ per atom, and is listed with 28 atoms in its primitive cell. On its own mesh of k-points, that structure's gap is 3.9 eV in r²SCAN.", "No moments survive from a start with parallel spins.", "The band gap is indirect, from the zone-boundary point k = (0.5, 0.5, 0) to Γ. The least direct gap lies at Γ. Here k is in the reciprocal axes of the conventional cell."]}, "run_times": {"relaxation_and_ground_state": ["r²SCAN single point, 2 runs (7 atoms): 6 s (400 k-points) and 7 s (100 k-points, spin-polarised) on 4 vCPUs (AMD EPYC).", "r²SCAN relaxation (7 atoms, 100 k-points, 5 steps): 7 s on 4 vCPUs (Intel Xeon).", "r²SCAN single point with band energies, 2 runs (7 atoms, 100 k-points): 5 s (bands at 14 k-points) and 11 s (bands at 60 k-points) on 4 vCPUs.", "Together these used 2.4 vCPU-minutes."]}}